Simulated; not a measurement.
{"formula": "C4H20MnN4Te2", "space_group": "C2/c", "property": "Bader charges", "method": {"name": "r²SCAN+rVV10, with Bader's analysis of the density", "program": "our DFT code", "known_error": "In our tests on over 100 crystals, our DFT code's and VASP's mean charges of an element differed by 0.01 e in the median, and by about 0.3 e at most, in perchlorates, where our DFT code's match a calculation with all the electrons."}, "notes": ["Sites are numbered by element in the order of the structure's list, and are given only where an element's atoms differ by 0.05 e or more.", "A Bader charge is not an oxidation state: in a salt it's usually smaller, and in an alloy it also counts how the atoms share the space.", "Our own script averages the atoms' charges, and gives any maximum of the density on a bond between two like atoms of a non-metal or metalloid to those atoms.", "The values leave out spin–orbit coupling.", "The remaining notes are on the crystal's structure and ground state.", "Without a U, the gap in r²SCAN+rVV10 of a compound with moments on an open d shell can be several times too narrow.", "r²SCAN+rVV10 can choose the wrong magnetic order, or give one to a crystal that really has none."], "structure": {"cell": {"a": 17.486, "b": 6.2, "c": 11.919, "beta": 109.7}, "sites": [["N", "8f", 0.0644, 0.2031, 0.4008], ["N", "8f", 0.106, 0.2377, 0.0497], ["H", "8f", 0.0333, 0.3439, 0.3727], ["H", "8f", 0.0585, 0.1161, 0.3253], ["H", "8f", 0.0802, 0.3783, 0.0643], ["H", "8f", 0.1159, 0.259, 0.9706], ["H", "8f", 0.1639, 0.2978, 0.5506], ["H", "8f", 0.1714, 0.3805, 0.4118], ["H", "8f", 0.1733, 0.2064, 0.2316], ["H", "8f", 0.1859, 0.1055, 0.4559], ["H", "8f", 0.2133, 0.0625, 0.1366], ["H", "8f", 0.2265, 0.3455, 0.1504], ["Mn", "4a", 0, 0, 0], ["C", "8f", 0.1512, 0.2509, 0.4577], ["C", "8f", 0.1843, 0.2131, 0.1469], ["Te", "8f", 0.0692, 0.2737, 0.7178]], "relaxed_in": "r²SCAN+rVV10", "starting_structure": "a calculated one from the Materials Project"}, "values": {"mean_charges_e": {"N": -1.17, "H": 0.17, "Mn": 1.33, "C": 0.31, "Te": -0.6}, "charges_of_unlike_sites_e": {"H1": 0.39, "H2": 0.39, "H3": 0.38, "H4": 0.39, "H5": 0.01, "H6": 0.02, "H7": 0.03, "H8": 0.02, "H9": 0.02, "H10": 0.01}, "mean_basin_volumes_Å3": {"N": 13.1, "H": 5.7, "Mn": 12.1, "C": 9.2, "Te": 43.6}}, "ground_state": {"method": "r²SCAN+rVV10", "program": "our DFT code", "energy_above_hull_meV_per_atom": 59, "magnetic_order": "antiferromagnetic"}, "run_times": {"this_property": ["Our DFT code, r²SCAN+rVV10 single point with Bader charges (62 atoms, 72 k-points, spin-polarised): 97 s on 16 vCPUs (AMD EPYC)."]}}